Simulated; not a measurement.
{"formula": "CsAg3S2", "space_group": "C2/m", "property": "Seebeck coefficient against doping and temperature", "of": {"carriers": "electrons"}, "method": {"name": "Boltzmann equation at a constant relaxation time, on HSE06's bands with spin–orbit coupling, as our own script fitted them to its levels and r²SCAN's", "program": "The DFT code and BoltzTraP2 26.3.1", "known_error": "In our tests on 16 doped crystals with gaps under 1 eV in r²SCAN, it missed 66 measured coefficients by 20 μV/K in the median, and nine in ten by under 70. Our checks add no k-points between the lines that a note describes, so a value can occasionally be off by several times what they show, above all where many bands cross near an edge, as in a supercell."}, "notes": ["Each mass is that of one parabolic band with as many electrons and the same conductivity or Seebeck coefficient.", "The values without an axis are for grains of all orientations side by side. In so low a symmetry the axes are the conductivity's principal ones, which are found anew at each doping and temperature.", "While one sign of carrier conducts, the coefficient depends on how the relaxation time changes with energy, and not on its length. The second set of values has scattering in proportion to the density of states, which in doped crystals missed measurements by more, nearly always falling short, and sometimes had the wrong sign.", "The highest power factor is sought among the dopings of 10¹⁷ to 10²¹ per cm³ that give the coefficient the carriers' own sign, and leave the Fermi level within 0.5 eV of the gap.", "Doping only moves the Fermi level in the static crystal's bands, which is crude at 10²¹ per cm³. Phonon drag and polarons are left out, and whether the crystal can be so doped or so heated isn't calculated.", "The remaining notes are on the crystal's structure and ground state.", "A real form can lie above another if it is made at high pressure or temperature. DFT can also misrank two forms, as r²SCAN puts rutile above anatase, and hcp Co above bcc.", "r²SCAN puts Cu's and Ag's filled d levels too high, so such a compound's gap is typically 0.6 to 1.1 eV too narrow, and can close."], "caution": "Some of these results are doubtful; see the notes after them.", "structure": {"cell": {"a": 16.147, "b": 4.325, "c": 9.118, "beta": 112.88}, "sites": [["Cs", "4i", 0.1343, 0, 0.0414], ["Ag", "4i", 0.0601, 0, 0.4056], ["Ag", "4i", 0.3104, 0, 0.5824], ["Ag", "4i", 0.4053, 0, 0.3561], ["S", "4i", 0.1918, 0, 0.689], ["S", "4i", 0.4769, 0, 0.7631]], "relaxed_in": "r²SCAN", "starting_structure": "a measured one from the Crystallography Open Database"}, "values": {"net_doping_per_cm3": [1e+18, 1e+19, 1e+20, 1e+21], "seebeck_coefficient_microvolt_per_K": {"300 K": [-333, -151, -44, null], "600 K": [-425, -234, -86, null], "900 K": [-483, -289, -122, null]}, "seebeck_coefficient_with_scattering_by_density_of_states_microvolt_per_K": {"300 K": [-286, -109, -17, null], "600 K": [-370, -180, -40, null], "900 K": [-421, -227, -64, null]}, "seebeck_coefficient_by_axis_microvolt_per_K": {"best conducting": {"300 K": [-331, -154, -47, null], "600 K": [-430, -238, -90, null], "900 K": [-489, -294, -127, null]}, "second": {"300 K": [-335, -149, -43, null], "600 K": [-422, -231, -84, null], "900 K": [-479, -286, -120, null]}, "third": {"300 K": [-334, -152, -43, null], "600 K": [-424, -232, -83, null], "900 K": [-480, -285, -118, null]}}, "conductivity_over_relaxation_time_1e18_per_ohm_m_s": {"300 K": [0.093, 0.91, 7.2, null], "600 K": [0.085, 0.83, 6.9, null], "900 K": [0.077, 0.76, 6.5, null]}, "conductivity_over_relaxation_time_by_axis_1e18_per_ohm_m_s": {"best conducting": {"300 K": [0.096, 0.93, 7.8, null], "600 K": [0.088, 0.87, 7.6, null], "900 K": [0.082, 0.81, 7.2, null]}, "second": {"300 K": [0.095, 0.92, 7.0, null], "600 K": [0.085, 0.83, 6.7, null], "900 K": [0.076, 0.75, 6.3, null]}, "third": {"300 K": [0.09, 0.87, 6.8, null], "600 K": [0.082, 0.8, 6.5, null], "900 K": [0.074, 0.72, 6.1, null]}}, "undoped_seebeck_coefficient_microvolt_per_K": {"900 K": -394}, "undoped_seebeck_coefficient_with_scattering_by_density_of_states_microvolt_per_K": {"900 K": -716}, "undoped_seebeck_coefficient_by_axis_microvolt_per_K": {"best conducting": {"900 K": -14}, "second": {"900 K": -738}, "third": {"900 K": -665}}, "undoped_conductivity_over_relaxation_time_1e18_per_ohm_m_s": {"900 K": 0.0023}, "undoped_conductivity_over_relaxation_time_by_axis_1e18_per_ohm_m_s": {"best conducting": {"900 K": 0.0031}, "second": {"900 K": 0.002}, "third": {"900 K": 0.0019}}, "undoped_carriers_of_each_sign_per_cm3": {"900 K": 2.3e+16}, "fermi_level_above_the_conduction_band_bottom_eV": {"300 K": [-0.03, 0.05, 0.24, null], "600 K": [-0.13, 0.01, 0.22, null], "900 K": [-0.24, -0.06, 0.2, null]}, "conductivity_mass_in_electron_masses": {"300 K": [0.3, 0.31, 0.39, null], "600 K": [0.33, 0.34, 0.41, null], "900 K": [0.36, 0.37, 0.43, null]}, "seebeck_mass_in_electron_masses": {"300 K": [0.29, 0.29, 0.32, null], "600 K": [0.29, 0.3, 0.33, null], "900 K": [0.31, 0.31, 0.33, null]}, "highest_power_factor_over_relaxation_time_1e10_W_per_m_K2_s": {"300 K": 2.1, "600 K": 5.6, "900 K": 9.9}, "doping_at_that_power_factor_per_cm3": {"300 K": 1e+19, "600 K": 4e+19, "900 K": 7e+19}, "seebeck_coefficient_at_that_power_factor_microvolt_per_K": {"300 K": -138, "600 K": -135, "900 K": -141}, "gap_of_these_bands_eV": 1.31}, "ground_state": {"method": "r²SCAN", "program": "dft", "energy_above_hull_meV_per_atom": 21, "magnetic_order": "none"}, "notes_on_the_results": {"notes": ["The bands are r²SCAN's, corrected by a fit to HSE06's own levels at 37 k-points. Near the edges the fit misses a point that is left out of it by about 3 meV, on average.", "The bands have a gap of 1.31 eV, against a gap of 0.74 eV in r²SCAN with spin–orbit coupling.", "Within 0.3 eV of their bottom, the conduction bands have minima at Γ (one valley).", "The sums count the calculated bands' states within 1.2 eV of the band edges, with BoltzTraP2's limit on the Fermi function's argument (fd._FD_XMAX) set to 60. For the second set, our script finds the mean squared velocity at each energy in bins of 0.005 meV, on up to eight randomly shifted k-meshes.", "BoltzTraP2 interpolated the bands from 2,564 k-points that symmetry leaves distinct, and misses further points near the edges by about 1 meV. The crystal's lattice planes lie up to 8.4 Å apart, so each k-point near a band edge was put on a line of 16 across the zone, at right angles to those planes. As a check, the sums were repeated with lines of half as many, and with a Fourier series that is smoother from one line to the next, each time with other random shifts. That changes the given tables of Seebeck coefficients and conductivities by 3% or less, with a coefficient's size taken as at least 86 μV/K and at most 500.", "The undoped values hang on the gap, and the coefficient above all on the assumption that electrons and holes have the same relaxation time. At 900 K they hold only for a perfect crystal, since a real one's defects can outnumber so few carriers. At 300 and 600 K so few carriers cross the gap that they aren't given.", "A null Seebeck coefficient at one doping is where the Fermi level would lie over 0.5 eV beyond the gap, which wasn't calculated.", "The remaining notes are on the crystal's structure and ground state.", "The crystal lies 21 meV per atom above another structure of this formula, one built by analogy with a form of CsAu₃S₂, in space group P-3m1."]}, "run_times": {"this_property": ["r²SCAN+SOC single point with band energies, 8 runs (12 atoms, 80 k-points): from 14 s (bands at 5 k-points) to 54 s (bands at 79 k-points) on 16 vCPUs (AMD EPYC), summing to 4.9 min.", "Gaussian-process model of a hybrid's correction to the bands, 3 runs: 2 to 3 s each on 4 vCPUs (AMD EPYC), summing to 8 s.", "HSE06+SOC single point with band energies, 3 runs (12 atoms, 16 k-points, light settings): from 64 s (bands at 9 k-points) to 76 s (bands at 12 k-points) on 32 vCPUs (AMD EPYC), summing to 3.6 min.", "r²SCAN+SOC single point with band energies, 22 runs (12 atoms, 80 k-points): from 41 s to 2.5 min (both of those: bands at 100 k-points) on 16 vCPUs (Intel Xeon), summing to 34 min.", "BoltzTraP2, band interpolation and Boltzmann transport, 3 runs (12 atoms, 9 bands): from 16 s (1,292 irreducible k-points) to 31 s (2,564 irreducible k-points) on 4 vCPUs (Intel Xeon), summing to 74 s.", "BoltzTraP2, band interpolation and search for valleys (12 atoms, 9 bands, 372 irreducible k-points): 4 s on 4 vCPUs (Intel Xeon).", "Together these used 12 vCPU-hours."]}}